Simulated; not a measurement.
{"step": "CHCHCHC* → CCHCHC* + H*", "face": "Ni₂Al₃(10-11)", "about": "Part of a network of reactions for the thermal atomic layer deposition of Ni2Al3 on itself. The slab was cut from the crystal at rev-vdW-DF2's lattice (a = 4.023, c = 4.895 Å), and is 8.5 Å thick, with its lowest 56% of atoms held and Al outermost. In rev-vdW-DF2 it had the lowest surface energy of 27 endings of 9 low-index faces that aren't polar, each in its smallest cell, at chemical potentials midway between those of the film's equilibria with its two neighbouring solids. In rev-vdW-DF2's tests of this slab with Cl, CO and an adatom, a finer k-mesh than the energies' moved an energy of adsorption by up to 0.01 eV (0.9%), a wider cell (where the site was the same) by 0.01 eV (0.9%), and more held layers by 0.04 eV (2.9%), where the percentages are of those energies' mean size.", "method": "Plane-wave PAW DFT in our DFT code. rev-vdW-DF2 made the structures and vibrations, from starts that learned potentials proposed, and r²SCAN+rVV10, optB88-vdW and RPBE are single points on those structures. optB88-vdW is close kin to rev-vdW-DF2, so their agreement shows little, and RPBE has no dispersion, so it binds large fragments too weakly. A star marks what is adsorbed. Each fragment is alone in its cell on a clean face, where a film that grows is crowded and rough. Energies are electronic, with no zero-point energy unless they say so. The slab is Al60Ni30, with its lowest 50 atoms held, in a cell of 1.21 nm² by 25 Å, with a dipole correction. Its k-mesh is 2×2 shifted for structures and 3×3 for energies, which are extrapolated from a Gaussian smearing of 0.2 eV. Each energy had a search for lower electronic states. rev-vdW-DF2's also tested for a magnet, and the other methods have spin only where it found one. Wavenumbers are with the slab held still, so by the reduced mass the stretch of a bond to one of its atoms is too low, by up to about half where that atom is much the lighter. Reactants and products are each at their lowest found, and apart, from runs that aren't among those timed here. Atoms count as bonded within 1.22 times the sum of their covalent radii plus 0.1 Å, and hollows of different stacking aren't told apart.", "search": "The learned potential PET-MAD began 18 scans and 40 guesses with the bonds half made, and refined the lowest, which it also tried at 24 other places. Another learned potential climbed from 32 copies of the lowest tops. DFT tried 2 of the lowest paths, and a lower one may exist. Moves between sites and conformers are taken to be faster than the step. One calculator jumped between all these structures, which is the likely cause of any warning on its trajectory's energy.", "known_errors": ["Against 15 barriers of small molecules on Ru, Rh, Ir and NiAl, derived from measurements (three are those of functionals that match molecular beams, one of them RPBE), the mean absolute error was 0.41 eV (46% of the mean size) in rev-vdW-DF2, 0.50 (55%) in r²SCAN+rVV10, 0.35 (39%) in optB88-vdW and 0.16 (18%) in RPBE. On average rev-vdW-DF2 put the 7 from the gas 0.56 eV (77%) too low, the 5 splittings on the surface 0.29 eV (31%) too low and the 3 recombinations 0.28 eV (22%) too high. In rev-vdW-DF2, 29 differences between them of over 0.2 eV (0.87 on average) were 58% off, and 86% had the right sign. So rev-vdW-DF2 missed our pass mark (0.2 eV and 25%, with differences under 50% off and 85% right in sign). RPBE met it. Trends between faces are barely tested. No measured case had a halogen, a precursor or a large ligand, or was on Mo or a silicide.", "A random 162 steps were searched again on PET-MAD alone, about three times as hard and from another seed. In rev-vdW-DF2 its top was over 0.1 eV lower (about 14% of a typical barrier) in 24, and that much higher in 11. Only 10 of the lower ones were converged saddles that lead to the products, and those were at most 0.5 eV lower.", "As a test of the program alone, VASP made r²SCAN+rVV10 single points on the same structures for 1099 steps of smaller fragments without spin. Its barriers differed from our DFT code's by a mean 0.004 eV (0.6% of their mean size), and by at most 0.03."], "outcome": "The top is a saddle that was converged on DFT's forces, with a negative curvature along its mode. DFT relaxations from its two sides gave the structures before and after it. Those could stop at 0.05 eV/Å, so either may be a shelf and no true minimum.", "top_above_the_reactants_eV": {"rev-vdW-DF2": 1.67, "r²SCAN+rVV10": 1.73, "optB88-vdW": 1.68, "RPBE": 1.77, "range": "0.10 eV, 6% of their mean size (0.06 eV without RPBE)"}, "reaction_energy_eV": {"rev-vdW-DF2": 0.36, "r²SCAN+rVV10": 0.25, "optB88-vdW": 0.38, "RPBE": 0.46, "range": "0.21 eV, 58% of their mean size (0.13 eV without RPBE)", "signs": "agree"}, "rates": {"about": "By transition-state theory, at kT/h over the highest in free energy of the top and the two sides, with no tunnelling, diffusion or count of equivalent paths. Where two fragments meet, a constant is per site, and is to be multiplied by both coverages. The adsorbate's atoms vibrate harmonically on a rigid slab, with imaginary modes and those under 50 cm⁻¹ raised to that, which understates the entropy of what is loosely bound.", "°C": [200, 300, 400], "forward": {"rev-vdW-DF2_zero_point_change_to_the_top_eV": -0.19, "rev-vdW-DF2_prefactor_over_the_top_at_300_°C_per_s": "1.3e+13", "log10_rate_constant_per_s": {"rev-vdW-DF2": [-2.7, 0.1, 2.1], "r²SCAN+rVV10": [-3.4, -0.4, 1.7], "optB88-vdW": [-2.8, 0.1, 2.1], "RPBE": [-3.7, -0.7, 1.4], "range": [1.0, 0.8, 0.7], "range_without_RPBE": [0.7, 0.5, 0.4]}}, "backward": {"rev-vdW-DF2_zero_point_change_to_the_top_eV": -0.07, "rev-vdW-DF2_prefactor_over_the_top_at_300_°C_per_s": "1.0e+13", "log10_rate_constant_per_s": {"rev-vdW-DF2": [-0.3, 2.1, 3.7], "r²SCAN+rVV10": [-2.1, 0.6, 2.4], "optB88-vdW": [-0.1, 2.2, 3.8], "RPBE": [-0.3, 2.1, 3.7], "range": [2.0, 1.6, 1.4], "range_without_RPBE": [2.0, 1.6, 1.4]}}}, "in_rev-vdW-DF2": {"apart": {"CHCHCHC*": "C to 4 Al; C to 1 Al; C to 2 Al", "CCHCHC*": "C to 4 Al; C to 1 Al (×2); C to 4 Al and 1 Ni", "H*": "H to 1 Al"}, "along_the_path": {"before": {"eV_against_the_top_on_the_structures_mesh": -1.3, "parting_C6–H7_Å": 1.1, "bonded": "C to 4 Al; C to 1 Al; C to 2 Al"}, "top": {"eV_against_the_top_on_the_structures_mesh": 0.0, "parting_C6–H7_Å": 1.67, "bonded": "C to 4 Al; C to 2 Al; H to 1 Al"}, "after": {"eV_against_the_top_on_the_structures_mesh": -0.87, "parting_C6–H7_Å": 3.12, "bonded": "C to 4 Al; C to 1 Al (×2); C to 2 Al; H to 2 Al"}}, "at_the_top": {"bonds_to_the_slab_Å": {"C1–Al(s)": [2.07, 2.11, 2.11, 2.13], "C6–Al(s)": [1.96, 1.99], "H7–Al(s)": [1.85]}, "own_bonds_Å": {"C1–C2": 1.47, "C2–H3": 1.1, "C2–C4": 1.4, "C4–H5": 1.1, "C4–C6": 1.44}, "bader_charge_e": -4.05, "bader_charges_e": {"C1": -2.11, "C2": -0.07, "H3": 0.02, "C4": -0.04, "H5": 0.01, "C6": -1.34, "H7": -0.53}, "work_function_eV": {"clean": 3.87, "with_it": 3.87}, "largest_move_of_a_slab_atom_Å": 0.33, "wavenumbers_cm-1": "1134i 102 205 294 342 400 432 474 541 561 730 774 895 973 990 1112 1161 1336 1342 2981 3001", "structure_Å": "C1 0.00 0.00 0.91; C2 0.67 -0.03 2.22; H3 0.15 0.38 3.10; C4 2.00 -0.44 2.40; H5 2.41 -0.34 3.41; C6 2.82 -0.92 1.32; H7 3.28 -2.52 1.25; Al(s) -1.68 0.99 0.10; Al(s) 1.55 -0.94 -0.21; Al(s) 0.92 1.63 -0.06; Al(s) -0.98 -1.59 0.02; Al(s) 4.29 -0.30 0.18; Al(s) 2.41 -3.63 0.05"}}, "run_times": ["a search for a fragment's poses with the learned potential PET-MAD (97 atoms): 557 s on 16 vCPUs (AMD EPYC).", "a search for a step's saddles with the learned potential PET-MAD (97 atoms): 595 s on 16 vCPUs (AMD EPYC).", "rev-vdW-DF2 search for a saddle and its ends in our DFT code, with the learned potential PET-MAD choosing the steps (97 atoms): 955 s on 16 vCPUs (Intel Xeon).", "rev-vdW-DF2 relaxation of a slab in our DFT code (90 atoms): 31 s on 16 vCPUs (AMD EPYC).", "rev-vdW-DF2 single point on a slab in our DFT code, with a search for lower electronic states, 3 runs (90 to 97 atoms): 43 to 730 s each on 16 vCPUs (Intel Xeon).", "r²SCAN+rVV10 single point on a slab in our DFT code, with a search for lower electronic states, 2 runs (90 to 97 atoms): 135 to 193 s each on 16 vCPUs (AMD EPYC).", "optB88-vdW single point on a slab in our DFT code, with a search for lower electronic states, 2 runs (90 to 97 atoms): 32 to 125 s each on 16 vCPUs (AMD EPYC, Intel Xeon).", "RPBE single point on a slab in our DFT code, with a search for lower electronic states, 2 runs (90 to 97 atoms): 36 to 42 s each on 16 vCPUs (AMD EPYC).", "searches for saddles and their ends with a learned potential, and not DFT (97 atoms): 18 s on one shared H100.", "rev-vdW-DF2 force constants of an adsorbate by finite differences in our DFT code, 2 runs (97 atoms): 204 to 255 s each on 16 vCPUs (AMD EPYC)."]}